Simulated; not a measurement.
{"formula": "Ru2RhPt6", "space_group": "C2/m", "property": "optical response and colour of a metal", "method": {"name": "r²SCAN", "program": "dft", "known_error": "In our tests on 21 metals, its reflectance near 633 nm missed the measured one by 4 percentage points in the median, but by 19 to 28 in copper, TiN and AuAl₂, and in an earlier test by 38 in VN."}, "notes": ["The spectrum is that of independent particles, without local fields or spin–orbit coupling. The free electrons' damping isn't calculated, but taken as 0.1 eV. The transitions between bands are smeared by 0.1 eV, and their lifetimes, which would smooth peaks and dips, are left out.", "A reflectance is a flat surface's at normal incidence, and the colour is that of its mirror reflection in daylight. They and ε are means over polarisations. The film is free-standing and has that mean ε, and the sunlight is AM1.5G. The sphere is far smaller than the wavelength, and a value for a range is a mean over photon energy.", "The lowest plasmon is taken as the first energy at which ε₁ rises through zero with an ε₂ under 2, or under 5 if that zero is sharp."], "values": {"unscreened_plasma_energy_of_free_electrons_eV": 6.04, "least_unscreened_plasma_energy_over_polarisations_eV": 5.57, "polarisation_of_plasmon_and_onset": "in the direction in which the crystal conducts best", "lowest_plasmon_eV": null, "interband_onset_eV": null, "reflectance_percent": {"450 nm": 74, "550 nm": 77, "633 nm": 80, "650 nm": 80}, "permittivity_at_633_nm": {"ε1": -29, "ε2": 26}, "interband_ε2": {"0.5 eV": 233, "0.75 eV": 141, "1 eV": 89, "1.25 eV": 58, "1.5 eV": 41, "2 eV": 25, "3 eV": 14, "5 eV": 4.7}, "plasmonic_quality_−ε1/ε2_at_633_nm": 1.1, "colour_CIELAB": {"L*": 91, "a*": 0, "b*": 3, "C*": 3}, "sunlight_absorbed_by_an_opaque_piece_percent": 19, "daylight_through_a_10_nm_film_percent": 13, "width_of_hyperbolic_range_eV": 0.0, "absorption_of_a_small_sphere_in_water_um2_per_um3": {"400 to 700 nm": 8.6, "700 to 1350 nm": 1.4}, "mean_interband_ε2_from_800_to_2500_nm": 102}, "structure": {"cell": {"a": 14.26, "b": 2.755, "c": 8.242, "beta": 124.99}, "sites": [["Ru", "4i", 0.3277, 0, 0.6572], ["Rh", "2a", 0, 0, 0], ["Pt", "4i", 0.0039, 0, 0.3297], ["Pt", "4i", 0.3314, 0, 0.3355], ["Pt", "4i", 0.3354, 0, 0.9961]], "relaxed_in": "r²SCAN", "starting_structure": "a calculated one from the Alexandria database"}, "ground_state": {"method": "r²SCAN", "program": "dft", "energy_above_hull_meV_per_atom": 39, "magnetic_order": "none"}, "notes_on_the_results": {"notes": ["The free electrons' plasma energy is 6.04 eV (6.7 along b, 5.7 at 4° from a and 5.6 nearly perpendicular to the ab plane). The plasmon is given for light polarised in the direction in which the crystal conducts best. That polarisation's ε₁ first rises through zero at 7.34 eV, but with an ε₂ of 3.2 that is too damped to count as a plasmon. With such a loss a zero counts only if its width is under a fifth of its energy, and this one's width is 4.66 eV. That polarisation has no plasmon up to 24 eV.", "For light polarised in the direction in which the crystal conducts best, the ε₂ of the transitions between bands is already over 1 at 0.3 eV, the lowest energy that is looked at, so no onset is given.", "The absorption of a small sphere of it in water has no strong, clear peak between 0.5 and 5 eV, but rises to 99 μm² per μm³ by 5 eV. The sphere's plasmon needs ε₁ near −3.5 and a small ε₂.", "From 7.35 eV to 7.81 eV, ε₁ is negative for one polarisation and positive for another, and that is the widest of several such stretches. But to count as hyperbolic it has to be larger in size than ε₂ in both, and no such range is 0.05 eV wide. Within that stretch it comes nearest at 7.55 eV, where ε is −0.27 + 3.2i at 21° from a and 0.29 + 3.4i along b."]}, "run_times": {"this_property": ["r²SCAN single point with independent-particle optics (9 atoms, 432 k-points, 216-point k-mesh for the optics, 170 bands, k·p interpolation between the k-points): 3.4 min on 4 vCPUs (AMD EPYC)."]}}